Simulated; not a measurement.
{"molecule": "MoO(OEt)", "what": "How ethoxooxomolybdenum ionises, takes up an electron and breaks into ions, in the gas", "formula": "C2H5MoO2", "ligands": {"OEt": "ethoxo"}, "about": "Each species is calculated as one molecule in vacuum, in its lowest form found. Molecules are chosen to fill series, and some have never been made.", "series": ["The ions of Mo(O)X, in the gas", "The ions of MoOₙ(OEt), in the gas", "Ions by the loss of O from Mo(O)X, in the gas", "Ions by the loss of X from Mo(O)X, in the gas", "Ions by the loss of OEt from MoOₙ(OEt), in the gas"], "method": {"program": "PySCF 2.15.1, with density fitting. Our own code converges most of its orbitals, by direct minimisation, moves the atoms, and does some of its sums in a faster order.", "structures": "Relaxed in ωB97X-D3(BJ) and def2-TZVP (def2-SVP on C and H past 12 atoms), with core potentials beyond Kr, and with diffuse s and p functions for an anion. Differences of its forces gave the harmonic vibrations. Hirshfeld's charges and spins rest on spherical, spin-restricted Hartree–Fock atoms in their ground configurations, with fractional fillings.", "search": "A neutral's shapes, conformers and spins were searched with the learned potential OrbMol-v2, and then with DFT. Each ion was relaxed in its likely spins, first in def2-SVP, from the neutral's structure, from forms that the potential proposed and, with up to 8 atoms, from stretched and bent ones. It's the lowest form that any start reached, even if its bonds changed. Other isomers weren't searched for, and may lie lower.", "energies": "Differences of single points on those structures, with all electrons and scalar relativity (X2C), in x2c-TZVPPall with diffuse s, p and d functions (on H, x2c-TZVPall with a diffuse s). Each electronic state is the lowest found in ωB97X-D3(BJ), and the other methods start from it. Open shells are unrestricted, and so is a singlet where that was found to lower it. The main method is ωB97M-V, whose VV10 term is added after convergence, and B2GP-PLYP is a double hybrid. Each species has the spin that is lowest in ωB97M-V, unless all three other functionals put another lower. PBE0, and r²SCAN more so, tend to spread a hole or an extra electron too widely, which makes such ions too stable. An anion counts only if it holds its electron, in ωB97M-V and at its own structure, since the energy of one that doesn't depends on the basis.", "CCSD(T)": "On BHandHLYP's determinant of the same state, in x2c-QZVPPall with diffuse s to f functions (on H, x2c-TZVPPall with diffuse s and p). The empty orbitals are cut to the natural ones with fillings over about 10⁻⁴, and MP2 adds the rest. The valence is correlated, with the outer core of groups 1 to 12 and the filled d shell of groups 13 and 14. It isn't extrapolated to a complete basis.", "shared_terms": "Every method's value includes the same spin–orbit shift, from two-component X2C with Boettger's screening, in a split-valence basis, with 30% exact and 70% non-collinear Slater exchange, whose spin part is scaled where a transition metal's spin would otherwise change. In tests that scaling itself lowered a state by up to 0.14 eV (2% of an ionisation energy), and which states had it isn't recorded. The shift can also miss much of a degenerate level's lowering, which matters most in small radicals of heavy metals. Adiabatic values and thresholds are for 0 K, with the same unscaled zero-point energies. Vertical ones have none. An affinity is positive where the anion lies below the neutral.", "neutrals_whose_search_was_refined_in_PBE0-D3(BJ)_in_dft": ["MoO", "OEt"]}, "checks_against_measurements": ["On 24 measured vertical ionisation energies of transition metals' compounds (d⁰ and d¹⁰ halides and oxides, metallocenes and two carbonyls), ωB97M-V is off by a mean of 0.22 eV (2.3%), which passes the limit of 5% that was set beforehand, as do its trends. It had no case like this one, so this counts as unchecked.", "On 23 measured adiabatic ionisation energies of transition metals' compounds (small oxides, carbonyls, Cp compounds and three monofluorides), ωB97M-V is off by a mean of 0.22 eV (2.9%), which passes the limit of 5% that was set beforehand, as do its trends. It had no case like this one, so this counts as unchecked.", "On 36 measured adiabatic electron affinities of transition metals' compounds (mostly oxides and carbonyls, with only two halides), ωB97M-V is off by a mean of 0.20 eV (9.8%), which passes the limit of 12% that was set beforehand, as do its trends. It had no case like this one, so this counts as unchecked.", "On 14 measured vertical detachment energies (two thirds of them of metal halides' closed-shell anions), ωB97M-V is off by a mean of 0.13 eV (2.7%), but that is too few to judge. It gave no value for 1 more. Its mean signed error is -2.0%, and its largest is 0.22 eV. Its differences between related molecules are 17% off, and 5 of the 5 that are clearly not zero have the right sign. The other methods' mean errors are PBE0-D3(BJ) 11.1% on 14, r²SCAN-D4 15.0% on 14, B2GP-PLYP-D3(BJ) 5.4% on 14, CCSD(T) 1.2% on 14.", "On 16 measured thresholds of dissociative ionisation (of halomethanes, three hydrides and three carbonyls), ωB97M-V is off by a mean of 0.25 eV (2.1%), which passes the limit of 3% that was set beforehand, as do its trends. It had no case like this one, so this counts as unchecked.", "Vertical affinities and the other thresholds have no check of their own."], "check_of_the_search": "120 of these molecules, of up to 25 atoms, were drawn at random and calculated again from other starts, with twice the search. Of 63 main-group ones, 59 kept their ionisation energies and adiabatic affinity within 0.05 eV (about 0.5% of an ionisation energy), and in 1 a value changed by over 0.2 eV or only one search found the ion. Of 57 with a transition metal, 54 kept their ionisation energies and adiabatic affinity within 0.05 eV (about 0.5% of an ionisation energy), and in none a value changed by over 0.2 eV or only one search found the ion.", "check_in_a_second_code": "Psi4 1.11 repeated ωB97M-V's single points for 56 small molecules drawn at random, from its own first guess and with no search for the electronic state. Of 99 adiabatic ionisation energies and affinities, 88 agree within 0.02 eV (about 0.2% of an ionisation energy, or 1% of an affinity), and 9 differ by over 0.1 eV. In 8 of those Psi4's total energies are the higher, as they would be if it stopped in a higher state. The median difference is 0.3 meV. ", "doubts": ["Some of these results are doubtful; see the notes after them."], "ionisation": {"vertical_ionisation_energy": {"eV": {"ωB97M-V": 7.66, "PBE0-D3(BJ)": 7.74, "r²SCAN-D4": 7.77, "B2GP-PLYP-D3(BJ)": 7.55, "CCSD(T)": 7.71}, "agreement": "They agree on its sign, and span 0.22 eV (3% of ωB97M-V's).", "of_which_eV": {"spin–orbit": -0.01}}, "adiabatic_ionisation_energy": {"eV": {"ωB97M-V": 7.52, "PBE0-D3(BJ)": 7.6, "r²SCAN-D4": 7.64, "B2GP-PLYP-D3(BJ)": 7.46, "CCSD(T)": 7.62}, "agreement": "They agree on its sign, and span 0.18 eV (2% of ωB97M-V's).", "of_which_eV": {"zero-point": 0.0, "spin–orbit": -0.01}}, "the_ion's_relaxation_from_the_neutral's_structure_in_ωB97M-V_eV": -0.15, "the_orbital_that_is_emptied_in_ωB97M-V": {"percent_on": {"Mo 5s": 49, "Mo 4d": 29, "O 2p": 15, "beyond the free atoms' filled and partly filled shells": 7}, "rms_radius_Å": 1.7, "without_that_electron_it_is_a": "triplet"}}, "attachment": {"vertical_electron_affinity": {"eV": {"ωB97M-V": 0.95, "PBE0-D3(BJ)": 0.72, "r²SCAN-D4": 0.66, "B2GP-PLYP-D3(BJ)": 0.83, "CCSD(T)": 0.92}, "agreement": "They agree on its sign, and span 0.29 eV (31% of ωB97M-V's).", "of_which_eV": {"spin–orbit": 0.01}}, "adiabatic_electron_affinity": {"eV": {"ωB97M-V": 1.04, "PBE0-D3(BJ)": 0.79, "r²SCAN-D4": 0.74, "B2GP-PLYP-D3(BJ)": 0.92, "CCSD(T)": 1.02}, "agreement": "They agree on its sign, and span 0.30 eV (29% of ωB97M-V's).", "of_which_eV": {"zero-point": 0.03, "spin–orbit": 0.01}}, "anion's_vertical_detachment_energy": {"eV": {"ωB97M-V": 1.06, "PBE0-D3(BJ)": 0.81, "r²SCAN-D4": 0.74, "B2GP-PLYP-D3(BJ)": 0.93, "CCSD(T)": 1.01}, "agreement": "They agree on its sign, and span 0.32 eV (30% of ωB97M-V's).", "of_which_eV": {"spin–orbit": 0.01}}, "the_ion's_relaxation_from_the_neutral's_structure_in_ωB97M-V_eV": -0.06, "the_extra_electron's_orbital_in_the_relaxed_anion_in_ωB97M-V": {"percent_on": {"Mo 5s": 64, "Mo 4d": 27, "O 2p": 5}, "rms_radius_Å": 2.2, "without_that_electron_it_is_a": "quartet"}}, "breaking": {"a_threshold_is": "The least energy that an electron has to bring, for two parts at rest in their lowest forms. An ion can appear later than that, since no barrier or rate of breaking is calculated, and attachment happens only at the molecule's resonances, which aren't calculated either. A negative threshold means that the step gives out energy. To break a bond into neutrals or an ion pair, an electron usually has to excite the molecule first, which can take several eV more than the energy given. Only the breaks that are listed were calculated, and another, such as one within a ligand or the loss of H2 or HX, may need less.", "breaks": [{"parts": [{"species": "Mo(OEt)", "name": "ethoxomolybdenum", "spins": {"Mo(OEt)": "sextet", "Mo(OEt)⁺": "quintet", "Mo(OEt)⁻": "quintet"}, "in_ωB97M-V_eV": {"adiabatic ionisation energy": 7.01, "adiabatic electron affinity": 0.76}}, {"species": "O", "name": "oxygen atom", "spins": {"O": "triplet", "O⁺": "quartet", "O⁻": "doublet"}, "in_ωB97M-V_eV": {"adiabatic ionisation energy": 13.79, "adiabatic electron affinity": 1.47}}], "thresholds": [{"bond dissociation energy at 0 K": "MoO(OEt) → Mo(OEt) + O", "eV": {"ωB97M-V": 6.63, "PBE0-D3(BJ)": 6.51, "r²SCAN-D4": 6.79, "B2GP-PLYP-D3(BJ)": 6.96, "CCSD(T)": 6.9}, "agreement": "They agree on its sign, and span 0.45 eV (7% of ωB97M-V's).", "of_which_eV": {"zero-point": -0.1, "spin–orbit": 0.0}}, {"dissociative ionisation": "e⁻ + MoO(OEt) → Mo(OEt)⁺ + O + 2 e⁻", "eV": {"ωB97M-V": 13.63, "PBE0-D3(BJ)": 13.56, "r²SCAN-D4": 13.84, "B2GP-PLYP-D3(BJ)": 13.88, "CCSD(T)": 13.89}, "agreement": "They agree on its sign, and span 0.33 eV (2% of ωB97M-V's).", "of_which_eV": {"zero-point": -0.1, "spin–orbit": 0.0}, "dissociation_energy_of_MoO(OEt)⁺_into_these_in_ωB97M-V_eV": 6.12}, {"dissociative ionisation": "e⁻ + MoO(OEt) → Mo(OEt) + O⁺ + 2 e⁻", "eV": {"ωB97M-V": 20.41, "PBE0-D3(BJ)": 20.34, "r²SCAN-D4": 20.48, "B2GP-PLYP-D3(BJ)": 20.61, "CCSD(T)": 20.4}, "agreement": "They agree on its sign, and span 0.27 eV (1% of ωB97M-V's).", "of_which_eV": {"zero-point": -0.1, "spin–orbit": 0.0}, "dissociation_energy_of_MoO(OEt)⁺_into_these_in_ωB97M-V_eV": 12.9}, {"dissociative attachment": "e⁻ + MoO(OEt) → Mo(OEt)⁻ + O", "eV": {"ωB97M-V": 5.87, "PBE0-D3(BJ)": 6.0, "r²SCAN-D4": 6.31, "B2GP-PLYP-D3(BJ)": 6.34, "CCSD(T)": 6.09}, "agreement": "They agree on its sign, and span 0.47 eV (8% of ωB97M-V's).", "of_which_eV": {"zero-point": -0.12, "spin–orbit": -0.01}, "dissociation_energy_of_MoO(OEt)⁻_into_these_in_ωB97M-V_eV": 6.91}, {"dissociative attachment": "e⁻ + MoO(OEt) → Mo(OEt) + O⁻", "eV": {"ωB97M-V": 5.16, "PBE0-D3(BJ)": 5.14, "r²SCAN-D4": 5.3, "B2GP-PLYP-D3(BJ)": 5.59, "CCSD(T)": 5.51}, "agreement": "They agree on its sign, and span 0.45 eV (9% of ωB97M-V's).", "of_which_eV": {"zero-point": -0.1, "spin–orbit": 0.0}, "dissociation_energy_of_MoO(OEt)⁻_into_these_in_ωB97M-V_eV": 6.19}, {"ion pair": "e⁻ + MoO(OEt) → Mo(OEt)⁺ + O⁻ + e⁻", "eV": {"ωB97M-V": 12.16, "PBE0-D3(BJ)": 12.19, "r²SCAN-D4": 12.35, "B2GP-PLYP-D3(BJ)": 12.51, "CCSD(T)": 12.5}, "agreement": "They agree on its sign, and span 0.35 eV (3% of ωB97M-V's).", "of_which_eV": {"zero-point": -0.1, "spin–orbit": 0.0}}]}, {"parts": [{"species": "MoO", "name": "molybdenum monoxide", "spins": {"MoO": "quintet", "MoO⁺": "quartet", "MoO⁻": "quartet"}, "in_ωB97M-V_eV": {"adiabatic ionisation energy": 7.53, "adiabatic electron affinity": 1.18}}, {"species": "OEt", "name": "ethoxyl radical", "spins": {"OEt": "doublet", "OEt⁺": "singlet", "OEt⁻": "singlet"}, "in_ωB97M-V_eV": {"adiabatic ionisation energy, to OEt⁺ (rearranged)": 6.28, "adiabatic electron affinity": 1.55}, "notes": ["OEt⁺ has 1 stretched or broken C–H bond (1.89 Å) and 1 new O–H contact at a bonding distance (0.98 Å).", "In the search's def2-SVP, the lowest form with the neutral's bonds is a triplet 3.9 eV higher, which may not be a minimum."]}], "thresholds": [{"bond dissociation energy at 0 K": "MoO(OEt) → MoO + OEt", "eV": {"ωB97M-V": 4.45, "PBE0-D3(BJ)": 4.32, "r²SCAN-D4": 4.36, "B2GP-PLYP-D3(BJ)": 4.66, "CCSD(T)": 4.63}, "agreement": "They agree on its sign, and span 0.34 eV (8% of ωB97M-V's).", "of_which_eV": {"zero-point": -0.18, "spin–orbit": -0.05}}, {"dissociative ionisation": "e⁻ + MoO(OEt) → MoO⁺ + OEt + 2 e⁻", "eV": {"ωB97M-V": 11.98, "PBE0-D3(BJ)": 11.95, "r²SCAN-D4": 12.03, "B2GP-PLYP-D3(BJ)": 12.05, "CCSD(T)": 12.05}, "agreement": "They agree on its sign, and span 0.10 eV (1% of ωB97M-V's).", "of_which_eV": {"zero-point": -0.17, "spin–orbit": 0.0}, "dissociation_energy_of_MoO(OEt)⁺_into_these_in_ωB97M-V_eV": 4.47}, {"dissociative ionisation": "e⁻ + MoO(OEt) → MoO + OEt⁺ (rearranged) + 2 e⁻", "eV": {"ωB97M-V": 10.73, "PBE0-D3(BJ)": 10.73, "r²SCAN-D4": 10.8, "B2GP-PLYP-D3(BJ)": 10.94, "CCSD(T)": 10.95}, "agreement": "They agree on its sign, and span 0.22 eV (2% of ωB97M-V's).", "of_which_eV": {"zero-point": -0.06, "spin–orbit": -0.05}, "dissociation_energy_of_MoO(OEt)⁺_into_these_in_ωB97M-V_eV": 3.21}, {"dissociative attachment": "e⁻ + MoO(OEt) → MoO⁻ + OEt", "eV": {"ωB97M-V": 3.26, "PBE0-D3(BJ)": 3.4, "r²SCAN-D4": 3.47, "B2GP-PLYP-D3(BJ)": 3.6, "CCSD(T)": 3.4}, "agreement": "They agree on its sign, and span 0.34 eV (10% of ωB97M-V's).", "of_which_eV": {"zero-point": -0.18, "spin–orbit": -0.04}, "dissociation_energy_of_MoO(OEt)⁻_into_these_in_ωB97M-V_eV": 4.3}, {"dissociative attachment": "e⁻ + MoO(OEt) → MoO + OEt⁻", "eV": {"ωB97M-V": 2.9, "PBE0-D3(BJ)": 2.86, "r²SCAN-D4": 2.86, "B2GP-PLYP-D3(BJ)": 3.05, "CCSD(T)": 2.98}, "agreement": "They agree on its sign, and span 0.19 eV (7% of ωB97M-V's).", "of_which_eV": {"zero-point": -0.17, "spin–orbit": -0.05}, "dissociation_energy_of_MoO(OEt)⁻_into_these_in_ωB97M-V_eV": 3.94}, {"ion pair": "e⁻ + MoO(OEt) → MoO⁻ + OEt⁺ (rearranged) + e⁻", "eV": {"ωB97M-V": 9.54, "PBE0-D3(BJ)": 9.81, "r²SCAN-D4": 9.91, "B2GP-PLYP-D3(BJ)": 9.89, "CCSD(T)": 9.71}, "agreement": "They agree on its sign, and span 0.37 eV (4% of ωB97M-V's).", "of_which_eV": {"zero-point": -0.06, "spin–orbit": -0.04}}]}], "notes": ["In ωB97M-V the lowest dissociative ionisation here is e⁻ + MoO(OEt) → MoO + OEt⁺ (rearranged) + 2 e⁻, at 10.73 eV. It's the lowest in the other methods too.", "Of the thresholds given, the lowest whose ion keeps its own bonds is e⁻ + MoO(OEt) → MoO⁺ + OEt + 2 e⁻, at 11.98 eV.", "In ωB97M-V the lowest dissociative attachment here is e⁻ + MoO(OEt) → MoO + OEt⁻, at 2.90 eV. It's the lowest in the other methods too."]}, "structures": [{"species": "MoO(OEt)", "spin": "quartet", "⟨S²⟩_in_ωB97M-V": 3.76, "spins_relaxed": ["doublet", "quartet"], "electronic_energies_of_other_low_spins_over_this_one_eV": {"doublet": {"ωB97M-V": 0.5, "PBE0-D3(BJ)": 0.59, "r²SCAN-D4": 0.51, "B2GP-PLYP-D3(BJ)": 0.55, "note": "This is a mixture of spins (⟨S²⟩ is 1.58 in ωB97M-V), so the pure doublet's gap may differ much."}}, "starts_relaxed": {"by the learned potential": 50, "by DFT": 4}, "in_ωB97X-D3(BJ)": {"parts": [{"part": "Mo", "count": 1, "Hirshfeld_charge_e": 0.58, "Hirshfeld_spin": 2.9}, {"part": "O", "count": 1, "distances_Å": {"Mo–O": 1.675}, "Hirshfeld_charge_e": -0.4, "Hirshfeld_spin": 0.03}, {"part": "OEt", "count": 1, "distances_Å": {"Mo–O": 1.877}, "Hirshfeld_charge_e": -0.18, "Hirshfeld_spin": 0.07}], "angles_degrees": {"O–Mo–O": [140]}, "zero_point_energy_eV": 1.999, "atoms_Å": "Mo 0.000 0.000 0.000; O 1.003 0.159 1.332; C 1.216 2.649 -1.903; C -0.026 1.953 -2.432; O -0.389 0.852 -1.626; H 1.480 3.499 -2.539; H 2.063 1.959 -1.882; H 1.047 3.019 -0.888; H -0.873 2.647 -2.464; H 0.142 1.586 -3.450"}}, {"species": "MoO(OEt)⁺", "spin": "triplet", "⟨S²⟩_in_ωB97M-V": 2.01, "spins_relaxed": ["singlet", "triplet", "quintet"], "electronic_energies_of_other_low_spins_over_this_one_eV": {"singlet": {"ωB97M-V": 0.32, "PBE0-D3(BJ)": 0.29, "r²SCAN-D4": 0.16, "B2GP-PLYP-D3(BJ)": 0.27, "note": "This is a mixture of spins (⟨S²⟩ is 1.00 in ωB97M-V), so the pure singlet's gap may differ much. It's probably about twice as large."}}, "starts_relaxed": {"by the learned potential": 44, "by DFT": 6}, "in_ωB97X-D3(BJ)": {"parts": [{"part": "Mo", "count": 1, "Hirshfeld_charge_e": 1.19, "Hirshfeld_spin": 1.91}, {"part": "O", "count": 1, "distances_Å": {"Mo–O": 1.631}, "Hirshfeld_charge_e": -0.23, "Hirshfeld_spin": -0.03}, {"part": "OEt", "count": 1, "distances_Å": {"Mo–O": 1.815}, "Hirshfeld_charge_e": 0.05, "Hirshfeld_spin": 0.11}], "angles_degrees": {"O–Mo–O": [130]}, "zero_point_energy_eV": 2.004, "atoms_Å": "Mo 0.000 0.000 0.000; O 0.163 1.304 0.965; C 2.712 -1.380 1.633; C 2.108 -2.212 0.525; O 0.977 -1.527 -0.073; H 3.559 -1.913 2.068; H 1.987 -1.198 2.431; H 3.081 -0.424 1.252; H 1.720 -3.167 0.883; H 2.809 -2.395 -0.291"}}, {"species": "MoO(OEt)⁻", "spin": "triplet", "⟨S²⟩_in_ωB97M-V": 2.03, "spins_relaxed": ["singlet", "triplet", "quintet"], "electronic_energies_of_other_low_spins_over_this_one_eV": {"singlet": {"ωB97M-V": 0.39, "PBE0-D3(BJ)": 0.28, "r²SCAN-D4": 0.12, "B2GP-PLYP-D3(BJ)": 0.28, "note": "This is a mixture of spins (⟨S²⟩ is 1.01 in ωB97M-V), so the pure singlet's gap may differ much. It's probably about twice as large."}, "quintet": {"ωB97M-V": 0.48, "PBE0-D3(BJ)": 0.23, "r²SCAN-D4": 0.16, "B2GP-PLYP-D3(BJ)": 0.53}}, "starts_relaxed": {"by the learned potential": 60, "by DFT": 7}, "in_ωB97X-D3(BJ)": {"parts": [{"part": "Mo", "count": 1, "Hirshfeld_charge_e": -0.09, "Hirshfeld_spin": 2.0}, {"part": "O", "count": 1, "distances_Å": {"Mo–O": 1.703}, "Hirshfeld_charge_e": -0.52, "Hirshfeld_spin": -0.04}, {"part": "OEt", "count": 1, "distances_Å": {"Mo–O": 1.919}, "Hirshfeld_charge_e": -0.39, "Hirshfeld_spin": 0.03}], "angles_degrees": {"O–Mo–O": [142]}, "zero_point_energy_eV": 1.969, "atoms_Å": "Mo 0.000 0.000 0.000; O 0.990 0.119 1.381; C 1.125 2.745 -1.887; C -0.058 1.964 -2.448; O -0.397 0.871 -1.664; H 1.370 3.601 -2.529; H 2.000 2.095 -1.810; H 0.892 3.107 -0.882; H -0.927 2.635 -2.537; H 0.184 1.620 -3.467"}}], "notes_on_the_results": {"doubts": ["ωB97M-V is 0.35 eV from CCSD(T) for e⁻ + MoO(OEt) → Mo(OEt) + O⁻, so the main value is unsure.", "CCSD(T) is unsure, since its triples move it by 0.76 eV for e⁻ + MoO(OEt) → Mo(OEt) + O⁺ + 2 e⁻ (and over 0.6 eV for 1 more threshold).", "The methods disagree on the spin of MoO⁺: the doublet is lower in ωB97M-V, by up to 0.10 eV. The relaxed MoO⁺ is taken as the quartet in every method.", "The methods disagree on the spin of MoO⁻: the sextet is lower in PBE0-D3(BJ) and r²SCAN-D4, by up to 0.23 eV. The relaxed MoO⁻ is taken as the quartet in every method.", "OEt keeps 1 imaginary mode, of up to 64i cm⁻¹, which pushing the atoms that way didn't remove."]}, "run_times": ["search over shapes, conformers and spins, with the learned potential OrbMol-v2, 2 runs (9 to 10 atoms): 40 to 46 s each on 4 vCPUs (AMD EPYC).", "ωB97X-D3(BJ) relaxations of a neutral species, with its vibrations, and its single points in four functionals and with spin–orbit coupling, and its ions at that structure, its Hartree–Fock orbitals and its dipole in small fields, in PySCF, 5 runs (1 to 10 atoms): 36 to 1,925 s each on 4 vCPUs (AMD EPYC).", "CCSD(T) in a quadruple-zeta basis, in PySCF, 12 runs (9 to 10 atoms): 435 to 1,927 s each on 16 vCPUs (AMD EPYC, Intel Xeon).", "search over the ions' shapes, conformers and spins, with the learned potential OrbMol-v2, 3 runs (8 to 10 atoms): 47 to 78 s each on 4 vCPUs (AMD EPYC, Intel Xeon).", "ωB97X-D3(BJ) relaxations of a cation, with its vibrations, and its single points in four functionals and with spin–orbit coupling, in PySCF, 5 runs (1 to 10 atoms): 7 to 1,386 s each on 4 vCPUs (AMD EPYC, Intel Xeon).", "ωB97X-D3(BJ) relaxations of an anion, with its vibrations, and its single points in four functionals and with spin–orbit coupling, in PySCF, 5 runs (1 to 10 atoms): 10 to 1,954 s each on 4 vCPUs (AMD EPYC, Intel Xeon).", "CCSD(T) in a quadruple-zeta basis, in PySCF, 9 runs (1 to 8 atoms): 5 to 244 s each on 4 vCPUs (AMD EPYC)."]}